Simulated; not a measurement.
{"formula": "Ba3CeRe2N8", "space_group": "P-3m1", "property": "spin–orbit splittings at the band edges", "method": {"name": "r²SCAN with spin–orbit coupling", "program": "dft", "known_error": "In our tests on 11 semiconductors with no atom heavier than tellurium, r²SCAN's split-off energies were typically 5% under the measured ones (in Carrier and Wei, arXiv:cond-mat/0403409), while its gaps are usually too narrow, and its spin splittings have had only one test against measurement (Sakano et al., arXiv:1205.3005)."}, "notes": ["The bands, and so the gap, were made self-consistent with spin–orbit coupling, with no atom moved.", "The crystal has an inversion, which with time reversal keeps every level twofold, so no band's spins are split.", "The remaining notes are on the crystal's structure and ground state.", "The gap in r²SCAN is typically 20 to 30% too narrow, by our tests.", "With spin–orbit coupling a gap in r²SCAN is usually too narrow, so it needn't be nearer the real one than the gap without."], "structure": {"cell": {"a": 6.118, "c": 7.782}, "sites": [["Ba", "1a", 0, 0, 0], ["Ba", "2d", "1/3", "2/3", 0.3297], ["Ce", "1b", 0, 0, 0.5], ["Re", "2d", "1/3", "2/3", 0.7736], ["N", "2d", "1/3", "2/3", 0.9986], ["N", "6i", 0.172, 0.828, 0.6889]], "relaxed_in": "r²SCAN", "starting_structure": "a calculated one from the Alexandria database"}, "values": {"r²SCAN_gap_without_the_coupling_eV": 1.47, "r²SCAN_gap_with_the_coupling_eV": 1.36, "valence_top_at": "M", "conduction_bottom_at": "A", "valence_spin_splitting_meV": 0, "valence_spin_splitting_coefficient_α_eV_Å": 0, "conduction_spin_splitting_meV": 0, "conduction_spin_splitting_coefficient_α_eV_Å": 0}, "ground_state": {"method": "r²SCAN", "program": "dft", "energy_above_hull_meV_per_atom": 0, "magnetic_order": "none"}, "notes_on_the_results": {"notes": ["Without the coupling, the conduction edge at A has three levels within 22 meV. With it, the second pair of levels there lies 44 meV higher than the first, and the third 283 meV higher. The closest fit to one threefold level has a split-off energy of 260 meV, with the reverse of the coupling's sign in p orbitals. That doesn't count as a value, since they may be unrelated f levels of Ce.", "Without the coupling, the valence edge isn't a threefold level that lies clear of the other bands, so it gets no split-off energy."]}, "run_times": {"this_property": ["r²SCAN+SOC single point with band energies (14 atoms, 36 k-points, with a search for the band edges over many further k-points): 7 s on 16 vCPUs (AMD EPYC)."]}}